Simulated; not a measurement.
{"formula": "Hf2RhIrAs2", "space_group": "Pm", "property": "point defect", "of": {"defect": "P on As's site", "site": ["As", "1b", 0.6249, 0.5, 0.3752]}, "method": {"name": "DD-RSH-CAM supercell at one k-point, with the atoms held where r²SCAN left them after a search in PBEsol, and corrected for its size", "program": "VASP 6.6.1, with our DFT code for the band gap and the permittivities, and pydefect 0.10.1 for the correction"}, "notes": ["An electron that might trap itself beside it wasn't sought. Only the nearest neighbours are listed, so longer bonds may be left out.", "The remaining notes are on the crystal's structure and ground state.", "The ground state's band edges weren't searched for again with spin–orbit coupling, so its gap with that may be too wide. The ground state's two gaps alone don't show whether spin–orbit coupling has inverted the bands."], "caution": "Some of these results are doubtful; see the notes after them.", "values": {"host_band_gap_eV": 0.48, "stable_charges": [0], "transition_levels": []}, "structure": {"cell": {"a": 7.436, "b": 4.293, "c": 14.236, "beta": 100.03}, "sites": [["Hf", "1a", 0, 0, 0], ["Hf", "1a", 0.2478, 0, 0.7499], ["Hf", "1a", 0.4981, 0, 0.5008], ["Hf", "1a", 0.7495, 0, 0.2484], ["Hf", "1b", 0.0023, 0.5, 0.5011], ["Hf", "1b", 0.2491, 0.5, 0.2484], ["Hf", "1b", 0.5, 0.5, 0.0011], ["Hf", "1b", 0.7522, 0.5, 0.7512], ["Rh", "1a", 0.1869, 0, 0.5631], ["Rh", "1a", 0.6876, 0, 0.0611], ["Rh", "1a", 0.9374, 0, 0.8135], ["Rh", "1b", 0.1862, 0.5, 0.0614], ["Ir", "1a", 0.4377, 0, 0.3128], ["Ir", "1b", 0.438, 0.5, 0.8132], ["Ir", "1b", 0.6882, 0.5, 0.5628], ["Ir", "1b", 0.9372, 0.5, 0.3131], ["As", "1a", 0.125, 0, 0.3754], ["As", "1a", 0.3744, 0, 0.124], ["As", "1a", 0.6254, 0, 0.8753], ["As", "1a", 0.8756, 0, 0.6258], ["As", "1b", 0.1244, 0.5, 0.8752], ["As", "1b", 0.3746, 0.5, 0.6255], ["As", "1b", 0.6249, 0.5, 0.3752], ["As", "1b", 0.8745, 0.5, 0.1241]], "relaxed_in": "r²SCAN", "starting_structure": "a calculated one from the Open Quantum Materials Database"}, "ground_state": {"method": "r²SCAN", "program": "our DFT code", "energy_above_hull_meV_per_atom": 0, "magnetic_order": "none"}, "notes_on_the_results": {"notes": ["Those differ slightly, which adds to the error of any difference between the runs, and can by itself fail a check.", "Charges from +2 to −2 were calculated, in a supercell of 96 atoms whose images lie 11.4 Å apart. There, at one mean-value k-point, away from Γ, VASP relaxed 15 defect structures with PBEsol, and then, with r²SCAN, the best at each charge that the defect held. A relaxation stops, often at its first step in the second functional, once it is predicted to gain under 4 meV more in the first or 8 meV in the second, and that gain is counted. One that runs out of steps may have up to 50 meV left. The size correction (after Kumagai and Oba) uses a static permittivity of 20, from our DFT code's perturbation theory with r²SCAN. That functional gives this crystal a direct gap of only 0.24 eV, so the permittivity is a rough one, from a coarse k-mesh that avoids the points of high symmetry. Of three sites it is on the one that is lowest at a charge of 0, by 0.01 and 0.01 eV in PBEsol. Its other charges were started only there, and on another site its levels may differ. Of the eight sites that As has, only three were calculated.", "VASP then ran DD-RSH-CAM on one of the defect's structures and on the perfect cell, with the atoms held. Those are the states that were stable in r²SCAN or might become so, and the hybrid hasn't tested any other charge. The valence-band top is the perfect cell's highest level, moved by r²SCAN's step from its k-point to the true top, and the gap of 0.5 eV is DD-RSH-CAM's by our DFT code. These values leave out spin–orbit coupling, which narrows the ground state's gap by 0.08 eV. DD-RSH-CAM's share of exact exchange falls from 100% at short range to 6% at long range, which is the inverse of the crystal's electronic permittivity, and is half way between at 0.3 Å. Where a band edge is made of d levels whose shell isn't full, DD-RSH-CAM's gap can be far too wide: by 1 to 3 eV in the monoxides from MnO to NiO (Liu et al., 2020, J. Phys.: Condens. Matter 32, 015502). In our tests it is 0.7 eV too wide in TiO₂, whose shell is empty, and in LiCoO₂, whose cobalt has no moment, it is 6.5 eV where HSE06 gives 4.2.", "The defect is neutral at every Fermi level, with no level found in the gap. No positive state was found to be stable in the gap. No negative state was found to be stable in the gap.", "Counting from the valence-band top, the study from r²SCAN's energies, in HSE06's gap of 0.6 eV, has no level in the gap.", "At a charge of 0, it has 4 Ir at 2.58 Å and 6 Hf at 3.04 Å, where As had 4 Ir at 2.63 Å and 6 Hf at 3.05 Å.", "The remaining notes are on the crystal's structure and ground state.", "In r²SCAN, a gap as narrow as this crystal's is often half the real one, or less."], "on_the_method": {"known_error": "This sort of defect wasn't checked systematically, but donors' levels deeper than 0.1 eV were 0.4 eV from measured ones on average, and anion vacancies' 0.2 eV."}}, "run_times": {"this_property": ["Our DFT code, r²SCAN DFPT permittivity and Born charges with their ground state (24 atoms, 100 k-points, further k-points of its own for the field's response): 32 min on 16 vCPUs (Intel Xeon).", "Our DFT code, RPA@r²SCAN dielectric matrix at one q-point with its ground state (24 atoms, 2 k-points, 1,867 empty bands, 150 eV screening cutoff): 2.6 min on 16 vCPUs (Intel Xeon).", "Our DFT code, DD-RSH-CAM single point (24 atoms, 40 k-points): 13 min on 32 vCPUs (Intel Xeon).", "Our DFT code, DD-RSH-CAM's screened stand-in single point with band energies, 2 runs (24 atoms, 40 k-points): 19 min (bands at 2 k-points) and 24 min (bands at 5 k-points) on 32 vCPUs (Intel Xeon).", "Our DFT code, r²SCAN single point (24 atoms, 24 k-points): 35 s on 4 vCPUs (AMD EPYC).", "Our DFT code, HSE06 single point with band energies, 2 runs (24 atoms, 40 k-points): 13 min (bands at 5 k-points) and 13 min (bands at 2 k-points) on 32 vCPUs (AMD EPYC).", "Our DFT code, r²SCAN single point with band energies (24 atoms, 40 k-points, bands at 4 k-points): 55 s on 4 vCPUs (AMD EPYC).", "Our DFT code, r²SCAN DFPT permittivity and Born charges with their ground state (24 atoms, 18 k-points): 15 min on 16 vCPUs (AMD EPYC).", "Our DFT code, r²SCAN DFPT Γ-point phonons with their ground state (24 atoms, 18 k-points): 3.0 h on 16 vCPUs (AMD EPYC).", "pydefect, finite-size charge corrections, 11 runs: 2 to 3 s each on 4 vCPUs (AMD EPYC), summing to 30 s.", "Its runs, timed or not, include those on the perfect crystal, and the semilocal search for the defect's structures."]}}